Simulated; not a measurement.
{"formula": "Ta4Nb5Ru", "space_group": "P4/mmm", "property": "relaxed structure and formation energy", "method": {"name": "r²SCAN", "program": "dft", "known_error": "On alloys and other crystals with few anions or none in our tests, it missed measured formation enthalpies by 0.05 eV per atom and volumes by 1.5% on average. Its competing phases and elements may have used any of our builds. Put on one zero, their energies agreed within 0.13 meV per atom in nine of ten, but about one magnetic run in fifty ended in another state."}, "notes": ["A learned potential took the relaxation's first steps, and DFT finished it. No distortion of lower symmetry was looked for, except any that an order of spins or orbitals brings, so the crystal may be unstable against one.", "The values with spin–orbit coupling rest on a further run, with no atom moved. All the others leave it out.", "The hull is built from a list of measured and predicted phases of these elements, in the same method. Most of those were relaxed by a learned potential and then loosely by DFT, which in a few left the potential's cell as it was.", "In our tests the cohesive energies of 22 transition metals missed by 0.4 eV per atom on average, and a compound carries its elements' errors in proportion.", "The states at the Fermi level are averaged over about 0.1 eV.", "A label such as Ta1 counts that element's sites, in the structure's order.", "The formation energy is relative to bcc Ta, bcc Nb and hcp Ru.", "Our list of phases has no other structure of this formula, so none was compared."], "structure": {"cell": {"a": 3.258, "c": 16.524}, "sites": [["Ta", "2g", 0, 0, 0.1019], ["Ta", "2g", 0, 0, 0.3039], ["Nb", "1c", 0.5, 0.5, 0], ["Nb", "2h", 0.5, 0.5, 0.2044], ["Nb", "2h", 0.5, 0.5, 0.4057], ["Ru", "1b", 0, 0, 0.5]], "relaxed_in": "r²SCAN", "before_relaxation": {"source": "a calculated one from the Alexandria database", "space_group": "P4/mmm", "cell": {"a": 3.274, "c": 16.57}, "sites": [["Ta", "2g", 0, 0, 0.1014], ["Ta", "2g", 0, 0, 0.3035], ["Nb", "1c", 0.5, 0.5, 0], ["Nb", "2h", 0.5, 0.5, 0.2045], ["Nb", "2h", 0.5, 0.5, 0.4052], ["Ru", "1b", 0, 0, 0.5]]}}, "values": {"formation_energy_eV_per_atom": -0.089, "energy_above_hull_meV_per_atom": 60, "cohesive_energy_eV_per_atom": 7.12, "band_gap_eV": 0.0, "states_at_fermi_level_per_eV_per_atom": 1.02, "unenhanced_sommerfeld_coefficient_mJ_per_K2_per_mol_of_atoms": 2.4, "density_g_per_cm3": 12.21, "volume_Å3_per_atom": 17.54, "magnetic_order": "none", "formation_energy_with_spin_orbit_eV_per_atom": -0.09, "band_gap_with_spin_orbit_eV": 0.0, "states_at_fermi_level_with_spin_orbit_per_eV_per_atom": 1.02, "dimensions_of_bonding": 3, "is_polar": false, "nearest_neighbours_Å": {"Nb–Ru": 2.78, "Ta–Nb": 2.83}, "neighbours": {"Ta1": "8 Nb (4 at 2.85 and 4 at 2.86 Å) and 6 Ta (4 at 3.26, 1 at 3.34 and 1 at 3.37 Å)", "Ta2": "8 Nb (4 at 2.83 and 4 at 2.85 Å), 1 Ru at 3.24 Å and 5 Ta (4 at 3.26 and 1 at 3.34 Å)", "Nb1": "8 Ta at 2.85 Å and 6 Nb (4 at 3.26 and 2 at 3.38 Å)", "Nb2": "8 Ta (4 at 2.83 and 4 at 2.86 Å) and 6 Nb (4 at 3.26, 1 at 3.33 and 1 at 3.38 Å)", "Nb3": "4 Ru at 2.78 Å, 4 Ta at 2.85 Å and 6 Nb (1 at 3.12, 4 at 3.26 and 1 at 3.33 Å)", "Ru": "8 Nb at 2.78 Å, 2 Ta at 3.24 Å and 4 Ru at 3.26 Å"}, "lowest_mixture_of_other_formulas": [{"formula": "Ta4Nb4Ru", "space_group": "I4/mmm", "share_of_atoms": 0.9, "formation_energy_eV_per_atom": -0.165, "structure_is_from": "Alexandria"}, {"formula": "Nb", "share_of_atoms": 0.1}], "energy_above_that_mixture_meV_per_atom": 60}, "notes_on_the_results": {"notes": ["No lower state came from starting with parallel or opposed spins."]}, "run_times": {"relaxation_and_ground_state": ["The learned potential PET-MAD, first guess at the structure, which DFT may not use (10 atoms): 12 s on 4 vCPUs (AMD EPYC).", "r²SCAN single point, 16 runs (10 atoms): from 11 s (256 k-points, light settings) to 30 s (256 k-points, spin-polarised, light settings) on 4 vCPUs (AMD EPYC), summing to 5.1 min.", "r²SCAN single point, 4 runs (20 atoms, 128 k-points, spin-polarised, light settings): 15 to 20 s each on 16 vCPUs (AMD EPYC), summing to 68 s.", "r²SCAN relaxation, 2 runs (10 atoms): 13 s (256 k-points, 5 steps) and 17 s (484 k-points, 4 steps) on 16 vCPUs (AMD EPYC).", "r²SCAN single point with band energies (10 atoms, 288 k-points, bands at 141 k-points): 11 s on 16 vCPUs (AMD EPYC).", "r²SCAN single point with density of states (10 atoms, 98 k-points, 784-point k-mesh for the density of states): 25 s on 4 vCPUs (AMD EPYC).", "r²SCAN+SOC single point with density of states (10 atoms, 98 k-points, 784-point k-mesh for the density of states): 22 s on 16 vCPUs (AMD EPYC).", "Together these used 58 vCPU-minutes."]}}